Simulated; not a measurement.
{"formula": "Mg2CrN3", "space_group": "Cmc2_1", "property": "vacancy", "of": {"defect": "Mg vacancy", "charge": 0}, "method": {"name": "r²SCAN supercell, relaxed in a fixed cell", "program": "dft", "known_error": "In 25 pure metals the vacancy's energy was 0.3 eV from the measured one on average and up to 1.1 eV off, and five vacancies other than O's in compounds with a gap were 0.2 to 1.1 eV too low; no alloy or metallic compound was checked, and of magnetic compounds only two oxides, whose O vacancies were 0.3 and 0.9 eV too high."}, "notes": ["It is in a ferromagnetic supercell of 72 atoms that repeats every 10.0 Å.", "In the compound the chemical potential of Mg is at most its element's, and wherever it is lower, the vacancy costs less by as much.", "Only the neutral defect was calculated, though in a crystal with a gap a charged one may cost less.", "The remaining notes are on the crystal's structure and ground state.", "r²SCAN can choose the wrong magnetic order, or give one to a crystal that really has none."], "caution": "The crystal's structure or ground state is in some doubt; see the notes after the results.", "structure": {"cell": {"a": 9.978, "b": 5.821, "c": 4.83}, "sites": [["Mg", "8b", 0.1625, 0.17, 0], ["Cr", "4a", 0, 0.3279, 0.4841], ["N", "4a", 0, 0.3716, 0.1079], ["N", "8b", 0.1492, 0.1844, 0.555]], "relaxed_in": "r²SCAN", "starting_structure": "a calculated one from the Materials Project"}, "values": {"formation_energy_with_its_atom_put_in_its_element_eV": 3.71, "the_same_with_no_atom_moved_eV": 4.9, "element_as": "hcp Mg (space group P6_3/mmc)", "change_of_net_moment_muB": -2.0}, "ground_state": {"method": "r²SCAN", "program": "dft", "energy_above_hull_meV_per_atom": 26, "magnetic_order": "ferromagnetic"}, "notes_on_the_results": {"notes": ["Relaxing moves the nearest atoms: 4 N by 0.13 to 0.25 Å outwards.", "The crystal's gap in r²SCAN is 0.26 eV, and the vacancy leaves no level deep in it, and no free electrons or holes.", "A learned potential (PET-OMat) gave DFT its first guess, and found no other low minimum by pushing the atoms around this vacancy. Four further starting structures for DFT had a new bond between two of the vacancy's anions. Those gave no clearly lower form. Also relaxed: the same site from a starting structure with bonded anions, 2.83 eV higher (its largest move is N's 1.13 Å, its shortest new contact is N–N at 1.37 Å and its highest filled level lies about 0.1 eV above the valence band); the same site from a starting structure with bonded anions, 2.94 eV higher (its largest move is N's 1.18 Å, its shortest new contact is N–N at 1.40 Å and its highest filled level lies about 0.2 eV above the valence band); the same site from a starting structure with bonded anions, 3.35 eV higher (its largest move is N's 1.16 Å and its shortest new contact is N–N at 1.39 Å).", "The remaining notes are on the crystal's structure and ground state.", "Calculated moments can open a gap as narrow as this crystal's in one that is really a metal, as r²SCAN's do in TaSe₂, though a real gap may also be wider."]}, "run_times": {"this_property": ["The learned potential PET-OMat, relaxations of a supercell with a vacancy (71 atoms, 1 defect position): 51 s on 16 vCPUs (AMD EPYC).", "r²SCAN relaxation in a fixed cell, 6 runs (16 k-points, spin-polarised): from 80 s (71 atoms, 9 steps) to 3.5 min (71 atoms, 12 steps) on 16 vCPUs, summing to 12 min.", "r²SCAN single point, 5 runs (spin-polarised): from 13 s (12 atoms, 288 k-points) to 4.1 min (71 atoms, 48 k-points) on 16 vCPUs, summing to 6.3 min.", "r²SCAN single point (12 atoms, 96 k-points, spin-polarised): 11 s on 4 vCPUs (AMD EPYC).", "Together these used 5.1 vCPU-hours.", "Its runs, timed or not, include those on the perfect crystal, but not any shared ones behind its element's energy."]}}